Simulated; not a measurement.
{"formula": "SrAuZn11", "space_group": "C2/m", "property": "electric field gradients and quadrupole couplings", "method": {"name": "r²SCAN", "program": "dft", "known_error": "These runs use's own PAW data, which differ from the ground state's."}, "notes": ["The gradients are for atoms at rest. Vzz is the tensor's principal value of largest size. A coupling is the size of eQVzz/h, for the isotope's tabulated quadrupole moment Q (Stone, IAEA, INDC(NDS)-0833, 2021). A site's number counts its element's sites in the structure's order.", "Spin–orbit coupling is left out, which can move the gradients at and beside Au. In our tests it moved some heavy elements' by next to nothing, and Bi's in Bi₂Se₃ by over half.", "At Sr, Zn1, Zn2, Zn3 and Zn4, a coarser mesh of k-points may change the gradient by up to a quarter, or by 0.04 × 10²¹ V/m² where it is small."], "caution": "Some of these results are doubtful; see the notes after them.", "structure": {"cell": {"a": 5.18, "b": 12.885, "c": 6.846, "beta": 112.26}, "sites": [["Sr", "2a", 0, 0, 0], ["Au", "2c", 0, 0, 0.5], ["Zn", "2d", 0, 0.5, 0.5], ["Zn", "4e", 0.25, 0.25, 0], ["Zn", "8j", 0.1103, 0.3822, 0.2273], ["Zn", "8j", 0.1896, 0.1796, 0.3569]], "relaxed_in": "r²SCAN", "starting_structure": "a calculated one from the Alexandria database"}, "values": {"sites": {"Sr": {"Vzz_1e21_V_per_m2": 1.98, "asymmetry": 0.96, "isotope": "87Sr", "quadrupole_coupling_size_MHz": 14.6, "highest_NQR_line_MHz": 2.24}, "Au": {"Vzz_1e21_V_per_m2": -2.44, "asymmetry": 0.18, "Vzz_axis": "at 22° to its shortest bond (to Zn)", "isotope": "197Au", "quadrupole_coupling_size_MHz": 32.2, "highest_NQR_line_MHz": 16.2}, "Zn1": {"Vzz_1e21_V_per_m2": -3.27, "asymmetry": 0.25, "isotope": "67Zn", "quadrupole_coupling_size_MHz": 9.64, "highest_NQR_line_MHz": 2.86}, "Zn2": {"Vzz_1e21_V_per_m2": -0.78, "asymmetry": 0.94, "isotope": "67Zn", "quadrupole_coupling_size_MHz": 2.3, "highest_NQR_line_MHz": 0.614}, "Zn3": {"Vzz_1e21_V_per_m2": 2.53, "asymmetry": 0.75, "isotope": "67Zn", "quadrupole_coupling_size_MHz": 7.45, "highest_NQR_line_MHz": 2.05}, "Zn4": {"Vzz_1e21_V_per_m2": 2.84, "asymmetry": 0.93, "isotope": "67Zn", "quadrupole_coupling_size_MHz": 8.39, "highest_NQR_line_MHz": 2.25}}}, "ground_state": {"method": "r²SCAN", "program": "dft", "energy_above_hull_meV_per_atom": 86, "magnetic_order": "none"}, "notes_on_the_results": {"notes": ["By Löwdin's projections in the DFT code, Au's d orbitals hold 9.74 electrons, and dxy + dx²−y² − (dxz + dyz)/2 − dz² is +0.02, with z along the axis of Vzz. These counts move charge from anions to cations, so they compare only between sites with like neighbours, and to about 0.03 electron. A positive imbalance makes Vzz more positive, but uneven p orbitals, which aren't counted, often outweigh it.", "The gradient at Au is less sure than the known error says. Those of linear gold(I) were 11 to 38% too small, and those of square-planar gold(III) up to 1.9 mm/s off, most of all where the measured one is near zero.", "Where the asymmetry is near 1, Vzz's sign and axis say little."]}, "run_times": {"this_property": ["r²SCAN single point with electric field gradients (13 atoms, 900 k-points): 1.8 min on 4 vCPUs (Intel Xeon).", "r²SCAN single point with electric field gradients on a coarser k-mesh as a check (13 atoms, 450 k-points): 84 s on 4 vCPUs (Intel Xeon).", "r²SCAN single point (13 atoms, 450 k-points): 16 s on 16 vCPUs (AMD EPYC).", "Together these used 17 vCPU-minutes."]}}